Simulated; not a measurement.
{"formula": "Cr6O11", "space_group": "P-1", "property": "relaxed structure and formation energy", "method": {"name": "r²SCAN+U (U = 1 eV on Cr)", "program": "dft", "known_error": "On oxides and halides with a U in our tests, it missed measured formation enthalpies by 0.03 eV per atom and volumes by 1% on average. Its competing phases and elements may have used any of our builds. Put on one zero, their energies agreed within 0.13 meV per atom in nine of ten, but about one magnetic run in fifty ended in another state."}, "notes": ["A learned potential took the relaxation's first steps, and DFT finished it. No distortion of lower symmetry was looked for, except any that an order of spins or orbitals brings, so the crystal may be unstable against one.", "The hull is built from a list of measured and predicted phases of these elements, in the same method. Most of those were relaxed by a learned potential and then loosely by DFT, which in a few left the potential's cell as it was.", "The energies of the metals with a U, and of O₂, F₂ and Cl₂, each have a shift that is fitted to measured formation enthalpies.", "The states at the Fermi level are averaged over about 0.1 eV.", "A label such as Cr1 counts that element's sites, in the structure's order.", "The formation energy is relative to Cr's fitted energy and O₂'s fitted energy.", "The relaxed crystal is itself among the listed phases, one from the Materials Project.", "r²SCAN+U can choose the wrong magnetic order, or give one to a crystal that really has none."], "caution": "Some of these results are doubtful; see the notes after them.", "structure": {"cell": {"a": 5.344, "b": 6.94, "c": 9.399, "alpha": 89.67, "beta": 81.16, "gamma": 72.28}, "sites": [["Cr", "2i", 0.1719, 0.3081, 0.0612], ["Cr", "2i", 0.1807, 0.8086, 0.0595], ["Cr", "2i", 0.229, 0.3598, 0.4138], ["Cr", "2i", 0.2316, 0.8604, 0.4126], ["Cr", "2i", 0.3088, 0.4309, 0.759], ["Cr", "2i", 0.3136, 0.9237, 0.7609], ["O", "2i", 0.0134, 0.0925, 0.1118], ["O", "2i", 0.054, 0.4241, 0.2489], ["O", "2i", 0.0998, 0.6397, 0.4736], ["O", "2i", 0.1239, 0.9836, 0.6042], ["O", "2i", 0.1802, 0.2073, 0.8529], ["O", "2i", 0.2152, 0.5449, 0.9644], ["O", "2i", 0.3418, 0.7377, 0.2206], ["O", "2i", 0.3599, 0.0794, 0.3512], ["O", "2i", 0.4084, 0.3006, 0.5754], ["O", "2i", 0.4393, 0.6432, 0.6988], ["O", "2i", 0.4744, 0.8346, 0.9311]], "relaxed_in": "r²SCAN+U (U = 1 eV on Cr)", "before_relaxation": {"source": "a calculated one from the Materials Project", "space_group": "P-1", "cell": {"a": 5.336, "b": 6.931, "c": 9.383, "alpha": 89.64, "beta": 81.1, "gamma": 72.27}, "sites": [["Cr", "2i", 0.173, 0.307, 0.0613], ["Cr", "2i", 0.1806, 0.8076, 0.0598], ["Cr", "2i", 0.2289, 0.3598, 0.4138], ["Cr", "2i", 0.2312, 0.8599, 0.4127], ["Cr", "2i", 0.3087, 0.4307, 0.759], ["Cr", "2i", 0.314, 0.9231, 0.7603], ["O", "2i", 0.0144, 0.092, 0.1118], ["O", "2i", 0.0543, 0.4237, 0.2484], ["O", "2i", 0.0994, 0.6398, 0.4734], ["O", "2i", 0.1239, 0.9833, 0.6043], ["O", "2i", 0.1809, 0.2068, 0.8527], ["O", "2i", 0.2155, 0.5446, 0.965], ["O", "2i", 0.3409, 0.7379, 0.2202], ["O", "2i", 0.3602, 0.0794, 0.351], ["O", "2i", 0.4086, 0.3009, 0.5757], ["O", "2i", 0.4395, 0.6429, 0.6987], ["O", "2i", 0.4744, 0.8336, 0.9312]]}}, "values": {"formation_energy_eV_per_atom": -2.153, "energy_above_hull_meV_per_atom": 12, "band_gap_eV": 0.0, "states_at_fermi_level_per_eV_per_atom": 0.28, "unenhanced_sommerfeld_coefficient_mJ_per_K2_per_mol_of_atoms": 0.65, "density_g_per_cm3": 4.94, "volume_Å3_per_atom": 9.64, "magnetic_order": "ferromagnetic", "kind_of_order_is_decided_in_this_method": true, "net_moment_μB_per_formula_unit": 14.0, "dimensions_of_bonding": 3, "is_polar": false, "nearest_neighbours_Å": {"Cr–O": 1.85}, "neighbours": {"Cr1, Cr2, Cr5 and Cr6": "6 O at 1.85 to 2.07 Å [CrO₆ octahedron, uneven bonds, angles 78 to 104°]", "Cr3 and Cr4": "6 O at 1.90 to 1.93 Å [CrO₆ octahedron, angles 80 to 100°]", "O1 and O6": "4 Cr at 1.93 to 2.06 Å", "O2, O3, O4, O7, O8, O9, O10 and O11": "3 Cr at 1.85 to 1.94 Å", "O5": "4 Cr (1 at 2.01, 2 at 2.03 and 1 at 2.07 Å)"}, "shortest_distances_of_other_pairs_Å": {"Cr–Cr": 2.66}, "lowest_mixture_of_other_formulas": [{"formula": "CrO2", "space_group": "P4_2/mnm", "share_of_atoms": 0.706, "formation_energy_eV_per_atom": -2.077, "structure_is_from": "the Materials Project"}, {"formula": "Cr2O3", "space_group": "R-3c", "share_of_atoms": 0.294, "formation_energy_eV_per_atom": -2.375, "structure_is_from": "the Materials Project"}], "energy_above_that_mixture_meV_per_atom": 12}, "notes_on_the_results": {"notes": ["Through their 6 O, Cr1 and Cr2 each share a face with 1 Cr, edges with 3 Cr, and corners with 7 Cr (Cr–O–Cr 125 to 135°). Through their 6 O, Cr3 and Cr4 each share edges with 2 Cr, and corners with 8 Cr (Cr–O–Cr 127 to 133°). Through their 6 O, Cr5 and Cr6 each share edges with 3 Cr, and corners with 8 Cr (Cr–O–Cr 120 to 135°).", "Learned potentials relaxed some other structures of this formula and put them higher, and DFT didn't calculate them, so one may still be lower. The nearest is in space group P6_3/mmc, and is estimated to lie about 50 meV per atom higher.", "Occupations of the d shells' natural orbitals, out of 1 for each spin, with U = 1 eV on Cr: Cr1, majority 0.97, 0.91, 0.86, 0.36, 0.35 and minority 0.26, 0.25, 0.12, 0.10 × 2; Cr2, majority 0.97, 0.93, 0.81, 0.36 × 2 and minority 0.27, 0.25, 0.13, 0.10 × 2; Cr3, majority 0.97, 0.86, 0.68, 0.41, 0.38 and minority 0.29 × 2, 0.13 × 2, 0.10; Cr4, majority 0.97, 0.86, 0.71, 0.41, 0.37 and minority 0.29, 0.28, 0.13, 0.12, 0.09. Other sites are left out.", "The electrons with a U may settle in several states, and this is the lowest that a search found in this cell.", "The crystal comes out as a metal with its U, which suits insulators: a U favours moments, and an order of charges or orbitals that would open a gap can be missed."]}, "run_times": {"relaxation_and_ground_state": ["The learned potential PET-OMat, first guess at the structure, which DFT may not use (34 atoms): 14 s on 4 vCPUs (AMD EPYC).", "r²SCAN+U single point, 12 runs (34 atoms, spin-polarised): from 19 s (18 k-points, light settings) to 2.1 min (30 k-points) on 4 vCPUs, summing to 10 min.", "r²SCAN+U single point (34 atoms, 315 k-points, spin-polarised): 2.5 min on 16 vCPUs (AMD EPYC).", "r²SCAN+U single point (34 atoms, 320 k-points, spin-polarised): 7 s on one H100 GPU.", "r²SCAN+U search for the lowest filling of the orbitals, 2 runs (34 atoms, 12 k-points, spin-polarised, light settings): 22 to 77 s each on 4 vCPUs.", "r²SCAN+U relaxation (34 atoms, 140 k-points, spin-polarised, 6 steps): 69 s on 16 vCPUs (AMD EPYC).", "r²SCAN+U single point, 60 runs: from 21 s (34 atoms, 90 k-points, light settings) to 3.2 min (68 atoms, 160 k-points, spin-polarised) on 16 vCPUs (AMD EPYC), summing to 51 min.", "r²SCAN+U single point (34 atoms, 90 k-points, spin-polarised, light settings): 70 s on 16 vCPUs (AMD EPYC).", "r²SCAN+U relaxation, 5 runs (spin-polarised): from 2.3 min (34 atoms, 140 k-points, 6 steps) to 7.3 min (34 atoms, 140 k-points, 15 steps) on 16 vCPUs (AMD EPYC), summing to 21 min.", "r²SCAN+U single point with band energies, 2 runs (34 atoms, 320 k-points, spin-polarised): 6 s (bands at 29 k-points) and 8 s (bands at 193 k-points) on one H100 GPU.", "r²SCAN+U single point with band energies, 2 runs (34 atoms, 320 k-points, spin-polarised): 77 s (bands at 15 k-points) and 2.5 min (bands at 193 k-points) on 16 vCPUs (AMD EPYC).", "Together these used 22 vCPU-hours and 21 s of an H100."]}}